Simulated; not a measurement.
{"formula": "HfIr2Si2", "space_group": "P4/nmm", "property": "plasma frequency and Fermi velocity", "method": {"name": "r²SCAN", "program": "The DFT code and BoltzTraP2 26.3.1", "known_error": "In our tests on 28 metals, its plasma frequencies missed the measured ones by 13% in the median and were mostly too high, most of all in the magnets Fe and FeSn, at 1.7 and 2.6 times the measured."}, "notes": ["BoltzTraP2 interpolated the bands from 845 irreducible k-points. The sums over the Fermi surface are at 300 K, without spin–orbit coupling. The plasma frequency is Drude's, unscreened. All electrons are taken to have one mean free path λ, which isn't calculated. Correlations that make electrons heavier are left out."], "structure": {"origin_choice": 2, "cell": {"a": 3.957, "c": 9.949}, "sites": [["Hf", "2c", 0.25, 0.25, 0.2369], ["Ir", "2a", 0.75, 0.25, 0], ["Ir", "2c", 0.25, 0.25, 0.6332], ["Si", "2b", 0.75, 0.25, 0.5], ["Si", "2c", 0.25, 0.25, 0.8636]], "relaxed_in": "r²SCAN", "starting_structure": "a calculated one from the Alexandria database"}, "values": {"plasma_frequency_eV": 3.94, "rms_fermi_velocity_1e5_m_per_s": 4.38, "resistivity_times_mean_free_path_1e-16_ohm_m2": 16.1, "lowest_plasma_frequency_eV": 3.08, "highest_plasma_frequency_eV": 4.31, "resistivity_times_mean_free_path_along_best_axis_1e-16_ohm_m2": 14.1, "resistivity_times_mean_free_path_along_worst_axis_1e-16_ohm_m2": 22.4}, "ground_state": {"method": "r²SCAN", "program": "dft", "energy_above_hull_meV_per_atom": 71, "magnetic_order": "none"}, "notes_on_the_results": {"notes": ["The plasma frequency is 4.31 eV in the ab plane and 3.08 along c, with a root mean square of 3.94. On their own k-mesh, these sums have 0.48 states per eV and atom at the Fermi level.", "The resistivity times λ is 14.1 × 10⁻¹⁶ Ω m² in the ab plane and 22.4 along c, with a harmonic mean of 16.1."]}, "run_times": {"this_property": ["r²SCAN single point with band energies (10 atoms, 294 k-points, bands at 60 k-points): 18 s on 4 vCPUs (Intel Xeon).", "r²SCAN single point with band energies, 6 runs (10 atoms, 294 k-points): from 8 s (bands at 140 k-points) to 18 s (bands at 320 k-points) on 16 vCPUs (AMD EPYC), summing to 79 s.", "BoltzTraP2, band interpolation and Boltzmann transport, 4 runs (10 atoms, 6 bands): from 4 s (140 irreducible k-points) to 11 s (845 irreducible k-points) on 4 vCPUs (AMD EPYC), summing to 27 s.", "Together these used 24 vCPU-minutes."]}}